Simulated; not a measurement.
{"formula": "CoAl4B2O10", "space_group": "P2_1/c", "property": "orbital make-up of the electronic states", "method": {"name": "r²SCAN+U (U = 2.3 eV on Co), with Löwdin's projections of the states", "program": "our DFT code", "known_error": "In our tests on eleven compounds of Cr to Ni, VASP's U, which acts on other orbitals than our DFT code's, gave the d states 1 to 9 points more of the valence edge, in one made the lowest empty state another band's, and moved the d states' centre up by up to 0.4 eV and the anion's p down by up to 0.6 in the five where those were compared, while another choice of orbitals often changes a share by 10 to 60% of itself."}, "notes": ["Our DFT code projects the states on free atoms' orbitals, made orthogonal by Löwdin's method, and our own script averages over energy, so counts and shares are approximate.", "A shell's centre is the mean energy of the middle 80% of its filled states, over all its element's atoms, and its marks are the means around their 10% and 90% points. Its count includes its share of the bonds, so a formally empty shell has one too.", "What a shell has below the lowest energy that is counted, as in the 2s bands of N, O and F, is left out, so its count can be short.", "Energies are from the valence-band top, and states are counted down to −12 eV. A shell may have gaps between its marks, so its centre is a mean and needn't be a level. Weight in a distant band can pull a mark far out, and the centre too.", "The U lowers the filled states of the shell that it acts on and raises the empty ones, so these figures depend on its size.", "The shares of the highest filled and the lowest empty state are means over any states that are degenerate with them. Those within 0.3 eV can differ, since a flatter band nearby can outweigh that state.", "The rest of the states lies in shells that aren't named, such as most elements' outer s, or in no orbital, as between the atoms. Most metals' empty p shells aren't projected on, so their neighbours' counts and shares take in part of that weight.", "The remaining notes are on the crystal's structure and ground state.", "The measured crystal that matches it was made under high pressure, and may be only metastable at normal pressure.", "In our tests on oxides, the gap in r²SCAN with a U missed measured ones by 0.5 eV on average, and was about as often too wide as too narrow.", "r²SCAN+U can choose the wrong magnetic order, or give one to a crystal that really has none."], "caution": "The crystal's structure or ground state is in some doubt; see the notes after the results.", "structure": {"cell": {"a": 7.196, "b": 4.361, "c": 9.524, "beta": 108.32}, "sites": [["Co", "2a", 0, 0, 0], ["Al", "4e", 0.2036, 0.0206, 0.3319], ["Al", "4e", 0.425, 0.0048, 0.1087], ["B", "4e", 0.2093, 0.5706, 0.1492], ["O", "4e", 0.0412, 0.7078, 0.1852], ["O", "4e", 0.2127, 0.6985, 0.0046], ["O", "4e", 0.2192, 0.241, 0.156], ["O", "4e", 0.3799, 0.7424, 0.2575], ["O", "4e", 0.3869, 0.215, 0.9386]], "relaxed_in": "r²SCAN+U (U = 2.3 eV on Co)", "starting_structure": "a measured one from the Crystallography Open Database"}, "values": {"filled_shells": {"Co 3d": {"electrons_per_atom": 7.2, "centre_eV": -2.32, "lower_mark_eV": -5.5, "upper_mark_eV": -0.4}, "Al 3p": {"electrons_per_atom": 0.7, "centre_eV": -4.86, "lower_mark_eV": -7.5, "upper_mark_eV": -2.4}, "B 2p": {"electrons_per_atom": 1.0, "centre_eV": -6.22, "lower_mark_eV": -7.8, "upper_mark_eV": -3.7}, "O 2p": {"electrons_per_atom": 5.1, "centre_eV": -3.91, "lower_mark_eV": -7.4, "upper_mark_eV": -1.4}}, "shares_within_0.3_eV_of_the_valence_band_top_percent": {"O 2p": 64, "Co 3d": 33, "Al 3p": 1, "the rest": 3}, "shares_within_0.3_eV_of_the_conduction_band_bottom_percent": {"Co 3d": 94, "O 2p": 4, "the rest": 2}, "shares_of_the_highest_filled_state_percent": {"O 2p": 68, "Co 3d": 29, "the rest": 2}, "shares_of_the_lowest_empty_state_percent": {"Co 3d": 93, "O 2p": 4, "Al 3p": 1, "the rest": 2}, "other_spins_edge_below_the_valence_band_top_eV": 0.27, "other_spins_edge_above_the_conduction_band_bottom_eV": 2.4, "top_and_bottom_have_opposite_spins": true}, "ground_state": {"method": "r²SCAN+U", "program": "our DFT code", "energy_above_hull_meV_per_atom": 14, "magnetic_order": "ferromagnetic", "kind_of_order_is_decided_in_this_method": false}, "notes_on_the_results": {"notes": ["The remaining notes are on the crystal's structure and ground state.", "The magnetic order is undecided, since the lowest states are too close to rank with confidence.", "The gap depends on the order: in r²SCAN+U and on the same k-points, another state, with opposed spins and no net moment, has a gap that is 0.09 eV wider.", "The electrons with a U may settle in several states, and this is the lowest that a search found in this cell."]}, "run_times": {"this_property": ["Our DFT code, r²SCAN+U single point with density of states (34 atoms, 72 k-points, 624-point k-mesh for the density of states, spin-polarised): 98 s on 16 vCPUs (AMD EPYC)."]}}